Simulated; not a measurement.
{"formula": "Tl2CdUBr8", "space_group": "P2/m", "property": "Bader charges", "method": {"name": "r²SCAN+U (U = 1 eV on uranium), with Bader's analysis of the density", "program": "our DFT code", "known_error": "In our tests on over 100 crystals, our DFT code's and VASP's mean charges of an element differed by 0.01 e in the median, and by about 0.3 e at most, in perchlorates, where our DFT code's match a calculation with all the electrons."}, "notes": ["A Bader charge is not an oxidation state: in a salt it's usually smaller, and in an alloy it also counts how the atoms share the space.", "Our own script averages the atoms' charges, and gives any maximum of the density on a bond between two like atoms of a non-metal or metalloid to those atoms.", "The values leave out spin–orbit coupling.", "The remaining notes are on the crystal's structure and ground state.", "The ground state's moments on uranium are the spins alone, without the orbital moments that spin–orbit coupling brings. The real moments on uranium, and their order, may be quite different, or they may vanish.", "In our tests on UO₂, CeO₂ and CeF₃, the gap in r²SCAN+U was about 1 to 3 eV too narrow (against the measured gaps in Chen and Kaltsoyannis, J. Phys. Chem. C 126, 11426, 2022; Lukens et al., Chemical Science, 2023; and Itoh et al., Journal of Luminescence, 2009).", "r²SCAN+U can choose the wrong magnetic order, or give one to a crystal that really has none."], "caution": "The crystal's structure or ground state is in some doubt; see the notes after the results.", "structure": {"cell": {"a": 7.047, "b": 8.747, "c": 7.299, "beta": 93.06}, "sites": [["Tl", "2i", 0, 0.2352, 0], ["Cd", "1g", 0.5, 0, 0.5], ["U", "1h", 0.5, 0.5, 0.5], ["Br", "2m", 0.3063, 0, 0.1927], ["Br", "2n", 0.2883, 0.5, 0.169], ["Br", "4o", 0.266, 0.2666, 0.6283]], "relaxed_in": "r²SCAN+U (U = 1 eV on uranium)", "starting_structure": "a calculated one from the Alexandria database"}, "values": {"mean_charges_e": {"Tl": 0.73, "Cd": 1.08, "U": 2.27, "Br": -0.6}, "mean_basin_volumes_Å3": {"Tl": 33.6, "Cd": 19.0, "U": 20.4, "Br": 40.8}}, "ground_state": {"method": "r²SCAN+U", "program": "our DFT code", "energy_above_hull_meV_per_atom": 70, "magnetic_order": "ferromagnetic", "kind_of_order_is_decided_in_this_method": false}, "notes_on_the_results": {"notes": ["The basins leave out 4% of the cell, where the density is under 0.001 electrons per bohr³.", "The remaining notes are on the crystal's structure and ground state.", "The magnetic order is undecided, since the lowest states are too close to rank with confidence. The spins lie 7.0 Å or more apart and hardly couple, so they would be paramagnetic at all but the lowest temperatures.", "The gap depends on the order: in r²SCAN+U and on the same k-points, another state, with opposed spins and no net moment, has a gap that is 0.06 eV wider."]}, "run_times": {"this_property": ["Our DFT code, r²SCAN+U single point with Bader charges (12 atoms, 96 k-points, spin-polarised): 50 s on 16 vCPUs (Intel Xeon)."]}}